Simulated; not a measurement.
{"material": "amorphous Al₆₄Si₂₆Sr₁₀ oxide", "family": "amorphous high-κ oxides", "design": {"base": "Al", "second": "Si", "second_percent": 26, "third": "Sr", "third_percent": 10, "fourth": null, "fourth_percent": 0, "nitrogen": 0}, "nominal_atomic_percent": {"Al": 24.81, "O": 61.24, "Si": 10.08, "Sr": 3.88}, "method": "One cell of this glass, which learned potentials quenched from the melt and DFT then relaxed. One cell's values scatter about the glass's. Springs kept the hot anions from pairing. So fast a quench leaves more disorder than a real glass has, and the composition may really crystallise or unmix. VASP then calculated the cells in r²SCAN+rVV10 at one k-point, without spin. A cell counts as relaxed if no force is over 0.15 eV/Å. A learned potential proposes how the ions follow a strain or a field, and directions in which it slides are pinned. That can leave one cell's modulus a fifth too high. The moduli are Voigt's averages, an upper bound. Neighbours are counted within 1.32 times the cation's usual distance to its three nearest anions, and their means are over the cations. The mean bond length averages each kind of bond's median. The formation energy is from the elements' crystals and molecules, whose runs had their own cutoff and k-meshes, with no correction. The electrons' responses are plain r²SCAN's. The spectrum is of independent electrons on a finer mesh, with the empty bands raised by HSE06's shift. Tauc's line is fitted where α is 30,000 to 200,000 per cm, and no gap is given where it ends well below the cells' lowest transitions. The index is at 633 nm, from ε∞ in a finite field, with that spectrum's dispersion.", "check_against_measurements": {"summary": "Against measurements on dense films and bulk glasses of oxides and oxynitrides, this method's mean error, and its root-mean-square error in a change, were: density 1% low and 5% (45 cases); Young's modulus 18% low and 21% (29 cases); index 1% high and 3% (34 cases); dielectric constant κ 3% low and 37% (76 cases); Tauc gap 13% low and 23% (31 cases, and 1 with no value). Over amorphous materials of all sorts, they were 1% high and 2% for 50 bond lengths, and 1% high and 13% for 53 coordination numbers. No formation energy or thermal conductivity was compared.", "properties": {"density": {"bar": "met", "least_change_taken_as_resolved": "12%"}, "Young's modulus": {"bar": "missed, with an error in a change of 21% (23% among films), against a bar of 11% and 64% for predicting no change", "least_change_taken_as_resolved": "26%"}, "refractive index": {"bar": "missed, with an error in a change of 4.1% among films, against a bar of 3.5% and 19% for predicting no change", "least_change_taken_as_resolved": "7%"}, "dielectric constant κ": {"bar": "missed, with an error in a change of 37% (45% among films), against a bar of 15% and 90% for predicting no change", "least_change_taken_as_resolved": "57%"}, "Tauc gap": {"bar": "missed, with an error in a change of 23%, against a bar of 9% and 39% for predicting no change", "least_change_taken_as_resolved": "26%"}, "mean bond length": {"bar": "missed, with an error in a change of 2.7% among films, against a bar of 2% and 22% for predicting no change", "least_change_taken_as_resolved": "4%"}, "mean coordination number": {"bar": "missed, with an error in a change of 13% (15% among films), against a bar of 10% and 69% for predicting no change", "least_change_taken_as_resolved": "17%"}}}, "atoms_in_the_cell": {"Al": 24, "O": 59, "Si": 10, "Sr": 3}, "density_g_per_cm3": 2.957, "youngs_modulus_gpa": 110.793, "mean_coordination": 4.541, "mean_bond_length_angstrom": 1.875, "formation_energy_ev_per_atom": -3.17, "bulk_modulus_gpa": 77.053, "shear_modulus_gpa": 43.953, "failures": [], "structure_from_the_learned_potential": {"cubic_cell_side_angstrom": 10.638, "positions_angstrom": {"Al": [[0.869, 2.858, 8.115], [7.995, 7.345, 8.368], [8.678, 10.441, 9.442], [2.646, 5.399, 8.205], [6.168, 0.006, 0.805], [4.819, 2.235, 1.952], [0.668, 1.16, 0.003], [3.089, 10.01, 1.465], [8.272, 1.857, 1.351], [1.825, 1.895, 2.577], [2.181, 0.437, 6.592], [7.014, 0.57, 3.562], [4.167, 1.853, 4.869], [9.855, 1.954, 4.169], [4.583, 7.182, 4.344], [0.353, 6.514, 0.818], [6.462, 1.143, 6.207], [2.756, 4.547, 1.593], [8.562, 7.476, 5.211], [10.52, 8.661, 9.744], [6.289, 9.131, 6.216], [3.101, 9.318, 4.745], [3.454, 2.679, 9.778], [10.148, 3.776, 1.389]], "O": [[8.654, 1.132, 3.106], [3.794, 3.273, 0.783], [7.472, 7.797, 6.65], [8.689, 8.648, 9.338], [2.82, 7.374, 4.629], [0.982, 7.046, 6.511], [7.152, 10.331, 5.237], [1.34, 3.505, 1.861], [6.5, 1.564, 1.885], [1.679, 2.231, 9.613], [6.562, 6.87, 9.216], [5.855, 10.348, 7.468], [2.176, 6.082, 0.796], [4.804, 1.784, 6.791], [7.616, 7.75, 3.778], [7.334, 2.525, 6.919], [7.768, 0.573, 0.095], [9.889, 8.589, 5.375], [4.693, 1.481, 9.371], [5.876, 9.172, 10.49], [10.079, 2.023, 0.894], [1.552, 1.998, 6.818], [0.715, 1.243, 3.709], [0.945, 4.709, 8.263], [10.36, 5.679, 2.346], [0.395, 6.936, 9.573], [2.799, 8.703, 0.334], [6.819, 9.816, 2.386], [9.87, 3.638, 3.64], [1.792, 0.635, 1.26], [7.066, 7.333, 1.251], [5.125, 7.858, 2.864], [3.482, 2.037, 3.161], [9.489, 1.714, 5.797], [9.04, 5.919, 8.244], [10.305, 4.925, 10.59], [4.481, 0.435, 1.271], [5.526, 3.746, 2.803], [10.583, 8.214, 0.947], [2.646, 9.498, 3.075], [3.082, 5.579, 6.521], [3.357, 0.369, 5.249], [0.233, 9.06, 7.981], [1.138, 5.274, 4.637], [3.166, 10.536, 7.927], [9.16, 5.886, 4.754], [5.894, 1.578, 4.512], [4.803, 8.598, 5.421], [8.356, 3.624, 1.4], [3.423, 5.202, 3.055], [4.13, 3.582, 5.13], [2.995, 6.855, 9.027], [10.39, 10.463, 10.027], [3.6, 4.041, 8.712], [1.574, 9.538, 5.806], [8.489, 0.483, 7.888], [5.459, 5.686, 4.627], [9.776, 2.767, 8.247], [4.68, 6.796, 0.362]], "Si": [[10.369, 5.546, 9.052], [0.436, 8.576, 6.508], [6.044, 7.58, 10.565], [8.84, 1.919, 7.241], [4.589, 4.476, 3.885], [4.569, 0.644, 7.996], [3.168, 7.201, 10.574], [6.651, 8.219, 2.586], [2.022, 6.278, 5.547], [10.341, 5.158, 3.925]], "Sr": [[0.141, 9.591, 2.98], [5.43, 4.224, 7.096], [7.429, 5.223, 2.737]]}}, "structure_relaxed_by_dft": {"cubic_cell_side_angstrom": 10.623, "positions_angstrom": {"Al": [[0.872, 2.857, 8.103], [7.987, 7.335, 8.346], [8.662, 10.424, 9.431], [2.65, 5.389, 8.195], [6.153, 0.014, 0.802], [4.815, 2.235, 1.964], [0.668, 1.156, 0.005], [3.079, 9.997, 1.469], [8.26, 1.855, 1.344], [1.819, 1.894, 2.578], [2.168, 0.432, 6.58], [7.002, 0.569, 3.552], [4.149, 1.855, 4.87], [9.841, 1.949, 4.158], [4.567, 7.172, 4.325], [0.358, 6.509, 0.819], [6.441, 1.134, 6.191], [2.757, 4.548, 1.599], [8.547, 7.461, 5.2], [10.509, 8.65, 9.736], [6.278, 9.113, 6.203], [3.089, 9.305, 4.736], [3.453, 2.673, 9.778], [10.138, 3.771, 1.389]], "O": [[8.643, 1.129, 3.099], [3.797, 3.278, 0.792], [7.46, 7.782, 6.633], [8.678, 8.635, 9.322], [2.807, 7.364, 4.628], [0.973, 7.025, 6.508], [7.144, 10.313, 5.225], [1.342, 3.504, 1.865], [6.492, 1.566, 1.883], [1.677, 2.226, 9.603], [6.548, 6.869, 9.186], [5.842, 10.327, 7.455], [2.177, 6.072, 0.793], [4.793, 1.779, 6.79], [7.619, 7.742, 3.76], [7.319, 2.523, 6.897], [7.752, 0.578, 0.09], [9.874, 8.572, 5.37], [4.695, 1.475, 9.372], [5.86, 9.169, 10.469], [10.07, 2.014, 0.902], [1.556, 2.002, 6.805], [0.716, 1.239, 3.71], [0.954, 4.698, 8.256], [10.355, 5.671, 2.342], [0.389, 6.924, 9.565], [2.8, 8.694, 0.334], [6.802, 9.809, 2.378], [9.854, 3.626, 3.613], [1.792, 0.644, 1.259], [7.07, 7.335, 1.232], [5.119, 7.84, 2.845], [3.468, 2.048, 3.166], [9.477, 1.72, 5.788], [9.034, 5.913, 8.217], [10.301, 4.91, 10.577], [4.471, 0.439, 1.286], [5.53, 3.737, 2.812], [10.57, 8.208, 0.949], [2.627, 9.482, 3.069], [3.087, 5.566, 6.515], [3.35, 0.366, 5.244], [0.24, 9.048, 7.98], [1.139, 5.244, 4.637], [3.149, 10.527, 7.926], [9.145, 5.871, 4.748], [5.869, 1.562, 4.497], [4.794, 8.592, 5.395], [8.343, 3.622, 1.383], [3.429, 5.204, 3.06], [4.137, 3.58, 5.141], [2.998, 6.849, 9.009], [10.371, 10.451, 10.015], [3.598, 4.031, 8.708], [1.571, 9.521, 5.8], [8.477, 0.484, 7.878], [5.462, 5.691, 4.628], [9.763, 2.77, 8.24], [4.68, 6.778, 0.36]], "Si": [[10.356, 5.531, 9.039], [0.435, 8.56, 6.505], [6.037, 7.575, 10.539], [8.823, 1.921, 7.231], [4.595, 4.474, 3.895], [4.56, 0.637, 7.994], [3.166, 7.19, 10.559], [6.645, 8.21, 2.574], [2.018, 6.26, 5.544], [10.329, 5.145, 3.918]], "Sr": [[0.115, 9.585, 2.973], [5.44, 4.225, 7.106], [7.423, 5.215, 2.716]]}}, "run_times": ["melt and quench on the learned potential PET-MAD-S 1.6 (with VASP's single points, to correct its pressure), 6 runs (96 to 103 atoms): 2,880 to 6,431 s each on 4 vCPUs (AMD EPYC, Intel Xeon).", "r²SCAN+rVV10 relaxation in VASP, 6 runs (96 to 103 atoms): 230 to 527 s each on 16 vCPUs (AMD EPYC).", "r²SCAN response to a field in VASP, 4 runs (98 to 103 atoms): 443 to 1,109 s each on 16 vCPUs (AMD EPYC, Intel Xeon).", "r²SCAN+rVV10 force constants in VASP, 4 runs (98 to 103 atoms): 545 to 684 s each on 16 vCPUs (AMD EPYC).", "r²SCAN+rVV10 elastic constants in VASP, 6 runs (96 to 103 atoms): 619 to 1,090 s each on 16 vCPUs (AMD EPYC, Intel Xeon).", "HSE06 levels in VASP, 4 runs (98 to 103 atoms): 93 to 175 s each on 16 vCPUs (AMD EPYC, Intel Xeon).", "r²SCAN optical spectrum in VASP, 4 runs (98 to 103 atoms): 548 to 758 s each on 16 vCPUs (AMD EPYC)."]}